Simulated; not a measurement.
{"formula": "K2Fe(SO4)F3", "space_group": "Pbcn", "property": "electric field gradients and quadrupole couplings", "method": {"name": "r²SCAN+U (U = 2.5 eV on Fe)", "program": "dft", "known_error": "In our tests on 74 crystals, none a known magnet or with a U, 83 quadrupole couplings lay typically 10% from the measured ones, but small ones can be far off, and in four salts with nearly degenerate d orbitals Fe's Mössbauer splittings were mostly 1.6 to 3 times too large."}, "notes": ["The gradients are for atoms at rest. Vzz is the tensor's principal value of largest size. A coupling is the size of eQVzz/h, for the isotope's tabulated quadrupole moment Q (Stone, IAEA, INDC(NDS)-0833, 2021). A site's number counts its element's sites in the structure's order.", "The gradients are those of the magnetic state, whose order, uneven filling of the orbitals or slight distortion can give a site a gradient or an asymmetry that the structure's symmetry forbids. Where it makes a site's atoms differ, the largest is given. An NQR line leaves out the hyperfine field of that order, which would split it.", "The remaining notes are on the crystal's structure and ground state.", "In our tests on oxides, the gap in r²SCAN with a U missed measured ones by 0.5 eV on average, and was about as often too wide as too narrow.", "r²SCAN+U can choose the wrong magnetic order, or give one to a crystal that really has none."], "caution": "Some of these results are doubtful; see the notes after them.", "structure": {"cell": {"a": 10.955, "b": 8.412, "c": 7.167}, "sites": [["K", "8d", 0.1967, 0.3284, 0.1877], ["Fe", "4a", 0, 0, 0], ["S", "4c", 0, 0.6854, 0.25], ["O", "8d", 0.0582, 0.2081, 0.6054], ["O", "8d", 0.0967, 0.4086, 0.8352], ["F", "4c", 0, 0.1027, 0.25], ["F", "8d", 0.1661, 0.0596, 0.9751]], "relaxed_in": "r²SCAN+U (U = 2.5 eV on Fe)", "starting_structure": "a calculated one from the Materials Cloud three-dimensional crystals database, as copied in the data set Massive Atomic Diversity"}, "values": {"sites": {"K": {"Vzz_1e21_V_per_m2": -1.55, "asymmetry": 0.9, "Vzz_axis": "towards a neighbouring F", "isotope": "39K", "quadrupole_coupling_size_MHz": 2.27, "highest_NQR_line_MHz": 1.28}, "Fe": {"Vzz_1e21_V_per_m2": -5.91, "asymmetry": 0.74}, "S": {"Vzz_1e21_V_per_m2": -3.46, "asymmetry": 0.96, "isotope": "33S", "quadrupole_coupling_size_MHz": 5.8, "highest_NQR_line_MHz": 3.32}, "O1": {"Vzz_1e21_V_per_m2": 13.9, "asymmetry": 0.24, "isotope": "17O", "quadrupole_coupling_size_MHz": 8.62, "highest_NQR_line_MHz": 2.56}, "O2": {"Vzz_1e21_V_per_m2": 12.8, "asymmetry": 0.03, "isotope": "17O", "quadrupole_coupling_size_MHz": 7.92, "highest_NQR_line_MHz": 2.38}, "F1": {"Vzz_1e21_V_per_m2": 7.83, "asymmetry": 0.61}, "F2": {"Vzz_1e21_V_per_m2": 6.28, "asymmetry": 0.01}}}, "ground_state": {"method": "r²SCAN+U", "program": "dft", "energy_above_hull_meV_per_atom": 0, "magnetic_order": "antiferromagnetic"}, "notes_on_the_results": {"notes": ["Where the asymmetry is near 1, Vzz's sign and axis say little."]}, "run_times": {"this_property": ["r²SCAN+U single point with electric field gradients (44 atoms, 72 k-points, spin-polarised): 73 s on 16 vCPUs (AMD EPYC)."]}}